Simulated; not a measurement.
{"formula": "La2Ni2Al3", "space_group": "C2/m", "property": "relaxed structure and formation energy", "method": {"name": "r²SCAN", "program": "dft", "known_error": "On alloys and other crystals with few anions or none in our tests, it missed measured formation enthalpies by 0.05 eV per atom and volumes by 1.5% on average. Its competing phases and elements may have used any of our builds. Put on one zero, their energies agreed within 0.13 meV per atom in nine of ten, but about one magnetic run in fifty ended in another state."}, "notes": ["A learned potential took the relaxation's first steps, and DFT finished it. No distortion of lower symmetry was looked for, except any that an order of spins or orbitals brings, so the crystal may be unstable against one.", "The hull is built from a list of measured and predicted phases of these elements, in the same method. Most of those were relaxed by a learned potential and then loosely by DFT, which in a few left the potential's cell as it was.", "In our tests the cohesive energies of 22 transition metals missed by 0.4 eV per atom on average, and a compound carries its elements' errors in proportion.", "The states at the Fermi level are averaged over about 0.1 eV.", "A label such as Al1 counts that element's sites, in the structure's order.", "The formation energy is relative to double hcp La, ferromagnetic fcc Ni and fcc Al.", "Our list of phases has no other structure of this formula, so none was compared."], "values": {"formation_energy_eV_per_atom": -0.536, "energy_above_hull_meV_per_atom": 41, "cohesive_energy_eV_per_atom": 4.53, "band_gap_eV": 0.0, "states_at_fermi_level_per_eV_per_atom": 0.69, "unenhanced_sommerfeld_coefficient_mJ_per_K2_per_mol_of_atoms": 1.62, "density_g_per_cm3": 5.71, "volume_Å3_per_atom": 19.79, "magnetic_order": "none", "dimensions_of_bonding": 3, "is_polar": false, "nearest_neighbours_Å": {"Ni–Al": 2.44, "La–Ni": 2.98}, "neighbours": {"La": "4 Ni (1 at 2.98, 1 at 3.12 and 2 at 3.26 Å), 8 Al at 3.29 to 3.48 Å and 3 La (1 at 3.50 and 2 at 3.55 Å)", "Ni": "5 Al (1 at 2.44, 2 at 2.50 and 2 at 2.54 Å), 1 Ni at 2.86 Å and 4 La (1 at 2.98, 1 at 3.12 and 2 at 3.26 Å)", "Al1": "4 Ni at 2.50 Å, 2 Al at 2.66 Å and 6 La (4 at 3.39 and 2 at 3.48 Å) [icosahedron]", "Al2": "3 Ni (1 at 2.44 and 2 at 2.54 Å), 3 Al (1 at 2.66 and 2 at 2.71 Å) and 5 La (2 at 3.29, 1 at 3.33 and 2 at 3.43 Å)"}, "lowest_mixture_of_other_formulas": [{"formula": "LaNiAl2", "space_group": "Cmcm", "share_of_atoms": 0.571, "formation_energy_eV_per_atom": -0.611, "structure_is_by_analogy": true}, {"formula": "LaNiAl", "space_group": "C2/m", "share_of_atoms": 0.429, "formation_energy_eV_per_atom": -0.532, "structure_is_from": "OQMD"}], "energy_above_that_mixture_meV_per_atom": 41}, "structure": {"cell": {"a": 11.015, "b": 4.095, "c": 7.171, "beta": 121.07}, "sites": [["La", "4i", 0.3655, 0, 0.2253], ["Ni", "4i", 0.3704, 0, 0.7935], ["Al", "2a", 0, 0, 0], ["Al", "4i", 0.1561, 0, 0.4333]], "relaxed_in": "r²SCAN", "before_relaxation": {"source": "a calculated one from the Alexandria database", "space_group": "C2/m", "cell": {"a": 10.9, "b": 4.13, "c": 7.179, "beta": 120.33}, "sites": [["La", "4i", 0.3643, 0, 0.2249], ["Ni", "4i", 0.3692, 0, 0.7919], ["Al", "2a", 0, 0, 0], ["Al", "4i", 0.1526, 0, 0.4335]]}}, "notes_on_the_results": {"notes": ["The relaxed crystal is itself among the listed phases, one from Alexandria.", "No lower state came from starting with parallel or opposed spins."]}, "run_times": {"relaxation_and_ground_state": ["The learned potential PET-OMat, first guess at the structure, which DFT may not use (7 atoms): 10 s on 4 vCPUs (AMD EPYC).", "r²SCAN single point, 8 runs (7 atoms): from 7 s (240 k-points, light settings) to 26 s (240 k-points, spin-polarised, light settings) on 4 vCPUs, summing to 2.2 min.", "r²SCAN single point, 5 runs: from 8 s (7 atoms, 672 k-points) to 15 s (14 atoms, 120 k-points, spin-polarised, light settings) on 16 vCPUs (AMD EPYC), summing to 60 s.", "r²SCAN relaxation (7 atoms, 288 k-points, 5 steps): 9 s on 16 vCPUs (AMD EPYC).", "r²SCAN single point with band energies (7 atoms, 360 k-points, bands at 418 k-points): 13 s on 16 vCPUs (AMD EPYC).", "Together these used 32 vCPU-minutes."]}}